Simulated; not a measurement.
{"formula": "BaSrFe4O8", "space_group": "Cmc2_1", "property": "effective masses", "method": {"name": "r²SCAN+U without spin–orbit coupling or phonons, as the bare bands' conductivity masses, averaged over each edge's carriers at 300 K", "program": "The DFT code and BoltzTraP2 26.3.1"}, "notes": ["A carrier's mass is the harmonic mean over directions.", "The distance to the next band is the least at one k-point, among the states within 0.1 eV of the edge.", "The moments are held in their order, which a real crystal may have lost at 300 K. Another order, even of nearly the same energy, can halve or double a heavy mass.", "Values are capped at 50 mₑ. A heavier mass is only rough, and the interpolation's noise can make it far too light.", "These masses can depend strongly on the U, and with the same U two codes differed by a quarter in one of our tests. Real carriers in such a crystal may hop as small polarons, which are left out.", "The remaining notes are on the crystal's structure and ground state.", "In our tests on oxides, the gap in r²SCAN with a U missed measured ones by 0.5 eV on average, and was about as often too wide as too narrow.", "r²SCAN+U can choose the wrong magnetic order, or give one to a crystal that really has none."], "caution": "Some of these results are doubtful; see the notes after them.", "values": {"electron_mass_mₑ": 39, "electron_masses_by_direction_mₑ": {"along c": 16, "along a": "over 50", "along b": "over 50"}, "electron_density_of_states_mass_mₑ": 18, "effective_density_of_conduction_states_at_300_K_per_cm3": 2e+21, "distance_to_the_next_conduction_band_of_its_spin_eV": 0.0, "hole_mass_mₑ": 9.2, "hole_masses_by_direction_mₑ": {"along a": 4.0, "along c": 16, "along b": "over 50"}, "hole_density_of_states_mass_mₑ": 8.7, "effective_density_of_valence_states_at_300_K_per_cm3": 6.5e+20, "distance_to_the_next_valence_band_of_its_spin_eV": 0.0}, "structure": {"cell": {"a": 8.167, "b": 18.859, "c": 5.389}, "sites": [["Ba", "4a", 0, 0.1151, 0], ["Sr", "4a", 0, 0.3684, 0.4679], ["Fe", "8b", 0.2159, 0.2094, 0.4721], ["Fe", "8b", 0.2302, 0.0434, 0.4903], ["O", "4a", 0, 0.046, 0.4862], ["O", "4a", 0, 0.2136, 0.3772], ["O", "8b", 0.1988, 0.3738, 0.8323], ["O", "8b", 0.209, 0.4602, 0.3243], ["O", "8b", 0.222, 0.2054, 0.8195]], "relaxed_in": "r²SCAN+U (U = 2.5 eV on Fe)", "starting_structure": "a calculated one from the Alexandria database"}, "ground_state": {"method": "r²SCAN+U", "program": "dft", "energy_above_hull_meV_per_atom": 13, "magnetic_order": "antiferromagnetic"}, "notes_on_the_results": {"notes": ["Electrons: 16.0 mₑ along c, 100 along a and 250 along b, with a harmonic mean of 39.4. Their density-of-states mass, with all bands and valleys, is 18.5 mₑ. Two bands of one spin meet at the edge, to within 5 meV.", "Holes: 4.04 mₑ along a, 15.9 along c and 67 along b, with a harmonic mean of 9.22. Their density-of-states mass, with all bands and valleys, is 8.73 mₑ. At the edge's own wavevector, the next band of its spin lies 0.02 eV lower. Among the states within 0.1 eV of the edge, that vertical distance falls to zero.", "The magnetic cell is twice as large as the crystal's primitive cell. That folds the bands, so the next band can be the same one, brought from another wavevector.", "The remaining notes are on the crystal's structure and ground state.", "The crystal lies 13 meV per atom above another structure of this formula, a measured one (COD 2106662) in space group P-31m."], "on_the_method": {"known_error": "We have no test on magnets or on bands as narrow as its electrons' and holes', whose masses depend strongly on the functional and the U, and whose real carriers often hop as small polarons."}}, "run_times": {"this_property": ["r²SCAN+U single point with band energies, 6 runs (56 atoms, 48 k-points, spin-polarised): from 66 s (bands at 22 k-points) to 9.6 min (bands at 160 k-points) on 16 vCPUs (AMD EPYC), summing to 42 min.", "BoltzTraP2, band interpolation and Boltzmann transport (56 atoms, 88 bands, 102 irreducible k-points): 8 s on 4 vCPUs (AMD EPYC).", "Together these used 11 vCPU-hours."]}}